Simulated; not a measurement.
{"formula": "CsReCl4", "space_group": "Ama2", "property": "relaxed structure and formation energy", "method": {"name": "r²SCAN+rVV10", "program": "dft"}, "notes": ["A learned potential took the relaxation's first steps, and DFT finished it. No distortion of lower symmetry was looked for, except any that an order of spins or orbitals brings, so the crystal may be unstable against one.", "The values with spin–orbit coupling rest on a further run, with no atom moved. All the others leave it out.", "The hull is built from a list of measured and predicted phases of these elements, in the same method. Most of those were relaxed by a learned potential and then loosely by DFT, which in a few left the potential's cell as it was.", "In our tests the cohesive energies of 22 transition metals missed by 0.4 eV per atom on average, and a compound carries its elements' errors in proportion.", "A label such as Cs1 counts that element's sites, in the structure's order.", "The formation energy is relative to bcc Cs, hcp Re and Cl₂ molecules.", "Our list of phases has no other structure of this formula, so none was compared.", "The gap of a halide in r²SCAN+rVV10 is typically 25 to 35% too narrow, by our tests."], "structure": {"cell": {"a": 10.626, "b": 13.995, "c": 13.96}, "sites": [["Cs", "4a", 0, 0, 0], ["Cs", "4b", 0.25, 0.0925, 0.3946], ["Cs", "4b", 0.25, 0.3204, 0.1239], ["Re", "4b", 0.25, 0.1421, 0.7787], ["Re", "8c", 0.1354, 0.2849, 0.731], ["Cl", "4b", 0.25, 0.0614, 0.6343], ["Cl", "4b", 0.25, 0.1626, 0.9434], ["Cl", "4b", 0.25, 0.4262, 0.6839], ["Cl", "4b", 0.25, 0.4663, 0.3383], ["Cl", "8c", 0.0227, 0.1426, 0.7791], ["Cl", "8c", 0.0749, 0.1304, 0.2005], ["Cl", "8c", 0.0983, 0.3527, 0.881], ["Cl", "8c", 0.0992, 0.2484, 0.5714]], "relaxed_in": "r²SCAN+rVV10", "before_relaxation": {"source": "a calculated one from the Materials Project", "space_group": "Ama2", "cell": {"a": 10.803, "b": 14.278, "c": 14.141}, "sites": [["Cs", "4a", 0, 0, 0], ["Cs", "4b", 0.25, 0.091, 0.3905], ["Cs", "4b", 0.25, 0.3205, 0.1219], ["Re", "4b", 0.25, 0.1414, 0.7768], ["Re", "8c", 0.1366, 0.2821, 0.7293], ["Cl", "4b", 0.25, 0.0615, 0.6338], ["Cl", "4b", 0.25, 0.1623, 0.9399], ["Cl", "4b", 0.25, 0.4213, 0.6827], ["Cl", "4b", 0.25, 0.4689, 0.3363], ["Cl", "8c", 0.0257, 0.1422, 0.7772], ["Cl", "8c", 0.0727, 0.1345, 0.1989], ["Cl", "8c", 0.0998, 0.3494, 0.8773], ["Cl", "8c", 0.1007, 0.2461, 0.5717]]}}, "values": {"formation_energy_eV_per_atom": -1.436, "energy_above_hull_meV_per_atom": 56, "cohesive_energy_eV_per_atom": 3.77, "band_gap_eV": 1.28, "gap_is_direct": false, "least_direct_gap_eV": 1.31, "density_g_per_cm3": 4.42, "volume_Å3_per_atom": 28.84, "magnetic_order": "none", "formation_energy_with_spin_orbit_eV_per_atom": -1.426, "band_gap_with_spin_orbit_eV": 1.22, "least_direct_gap_with_spin_orbit_eV": 1.22, "dimensions_of_bonding": 3, "is_polar": true, "nearest_neighbours_Å": {"Re–Cl": 2.31, "Cs–Cl": 3.33}, "neighbours": {"Cs1": "12 Cl at 3.44 to 3.84 Å", "Cs2": "10 Cl at 3.33 to 3.79 Å", "Cs3": "11 Cl at 3.35 to 3.90 Å", "Re1 and Re2": "5 Cl at 2.31 to 2.60 Å and 2 Re at 2.43 Å", "Cl1": "1 Re at 2.31 Å and 2 Cs at 3.37 and 3.38 Å", "Cl2, Cl6 and Cl7": "1 Re at 2.32 to 2.57 Å and 3 Cs at 3.33 to 3.79 Å", "Cl3": "2 Re at 2.41 Å (61° apart) and 3 Cs (1 at 3.75 and 2 at 3.84 Å)", "Cl4": "1 Re at 2.60 Å and 3 Cs (2 at 3.52 and 1 at 3.62 Å)", "Cl5": "2 Re at 2.42 Å (60° apart) and 2 Cs at 3.65 and 3.68 Å", "Cl8": "1 Re at 2.32 Å and 3 Cs (1 at 3.66, 1 at 3.81 and 1 at 3.90 Å)"}, "lowest_mixture_of_other_formulas": [{"formula": "Cs2ReCl6", "space_group": "Fm-3m", "share_of_atoms": 0.75, "formation_energy_eV_per_atom": -1.718, "structure_is_from": "the Materials Project"}, {"formula": "ReCl3", "space_group": "R-3m", "share_of_atoms": 0.222, "formation_energy_eV_per_atom": -0.916, "structure_is_from": "the Materials Project"}, {"formula": "Re", "share_of_atoms": 0.028}], "energy_above_that_mixture_meV_per_atom": 56}, "notes_on_the_results": {"notes": ["Through its 5 Cl, each Re shares corners with 2 Re (Re–Cl–Re 60 to 61°). That count leaves out Cs.", "The relaxed crystal is itself among the listed phases, one from the Materials Project, and the Materials Project or the COD lists a sample in its space group.", "No lower state came from starting with parallel or opposed spins.", "The band gap is indirect, from Γ to the zone-boundary point k = (0, 1, 0). The least direct gap lies at the zone-boundary point k = (0, 1, 0). Here k is in the reciprocal axes of the conventional cell."], "on_the_method": {"known_error": "On compounds with a large volume per atom in our tests, it missed measured formation enthalpies by 0.06 eV per atom and volumes by 1.7% on average. Its competing phases and elements may have used any of our builds. Put on one zero, their energies agreed within 0.13 meV per atom in nine of ten, but about one magnetic run in fifty ended in another state."}}, "run_times": {"relaxation_and_ground_state": ["The learned potential PET-MAD, first guess at the structure, which DFT may not use (36 atoms): 10 s on 4 vCPUs (AMD EPYC).", "r²SCAN+rVV10 single point, 3 runs (36 atoms): from 26 s (8 k-points, spin-polarised, light settings) to 34 s (16 k-points, spin-polarised) on 16 vCPUs (AMD EPYC), summing to 92 s.", "r²SCAN+rVV10 single point, 2 runs (36 atoms, 8 k-points): 24 s (light settings) and 31 s on 4 vCPUs (AMD EPYC).", "r²SCAN+rVV10 relaxation (36 atoms, 16 k-points, 6 steps): 25 s on 16 vCPUs (AMD EPYC).", "r²SCAN+rVV10 single point with band energies, 2 runs (36 atoms, 16 k-points): 35 s (bands at 17 k-points) and 64 s (bands at 39 k-points) on 16 vCPUs (AMD EPYC).", "r²SCAN+rVV10+SOC single point with band energies (36 atoms, 8 k-points, bands at 11 k-points): 67 s on 16 vCPUs (AMD EPYC).", "Together these used 80 vCPU-minutes."]}}